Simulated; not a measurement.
{"formula": "Cs2Li2SnI6", "space_group": "C2/m", "property": "electric field gradients and quadrupole couplings", "method": {"name": "r²SCAN+rVV10", "program": "dft", "known_error": "In our tests on 74 crystals, 83 quadrupole couplings of various elements lay typically 10% from the measured ones, and within 25% four times in five, though small ones can be far off."}, "notes": ["The gradients are for atoms at rest. Vzz is the tensor's principal value of largest size. A coupling is the size of eQVzz/h, for the isotope's tabulated quadrupole moment Q (Stone, IAEA, INDC(NDS)-0833, 2021). A site's number counts its element's sites in the structure's order.", "Spin–orbit coupling is left out, which can move the gradients at and beside Sn and I. In our tests it moved some heavy elements' by next to nothing, and Bi's in Bi₂Se₃ by over half.", "The remaining notes are on the crystal's structure and ground state.", "The gap of a halide in r²SCAN+rVV10 is typically 25 to 35% too narrow, by our tests.", "With spin–orbit coupling a gap in r²SCAN+rVV10 is usually too narrow, so it needn't be nearer the real one than the gap without."], "structure": {"cell": {"a": 14.824, "b": 8.515, "c": 8.701, "beta": 117.97}, "sites": [["Cs", "4i", 0.2219, 0, 0.6951], ["Li", "4i", 0.4359, 0, 0.2529], ["Sn", "2a", 0, 0, 0], ["I", "4i", 0.2396, 0, 0.1505], ["I", "8j", 0.0464, 0.2477, 0.2981]], "relaxed_in": "r²SCAN+rVV10", "starting_structure": "a calculated one from the Alexandria database"}, "values": {"sites": {"Cs": {"Vzz_1e21_V_per_m2": -1.59, "asymmetry": 0.4, "isotope": "133Cs", "quadrupole_coupling_size_MHz": 0.132, "highest_NQR_line_MHz": 0.028}, "Li": {"Vzz_1e21_V_per_m2": 0.21, "asymmetry": 0.01, "isotope": "7Li", "quadrupole_coupling_size_MHz": 0.199, "highest_NQR_line_MHz": 0.099}, "Sn": {"Vzz_1e21_V_per_m2": 3.42, "asymmetry": 0.35}, "I1": {"Vzz_1e21_V_per_m2": 24.6, "asymmetry": 0.06, "Vzz_axis": "towards a neighbouring Li", "isotope": "127I", "quadrupole_coupling_size_MHz": 410, "highest_NQR_line_MHz": 123}, "I2": {"Vzz_1e21_V_per_m2": 18.8, "asymmetry": 0.46, "Vzz_axis": "at 54° to its shortest bond (to Li)", "isotope": "127I", "quadrupole_coupling_size_MHz": 312, "highest_NQR_line_MHz": 90.2}}}, "ground_state": {"method": "r²SCAN+rVV10", "program": "dft", "energy_above_hull_meV_per_atom": 75, "magnetic_order": "none"}, "notes_on_the_results": {"notes": ["By Löwdin's projections, I1's p orbital along the axis of Vzz holds 1.71 electrons, and the two across it 1.89 each on average; I2's p orbital along the axis of Vzz holds 1.72 electrons, and the two across it 1.87 each on average. These counts move charge from anions to cations, so they compare only between sites with like neighbours, and to about 0.03 electron. In our tests an imbalance of under 0.2 electron followed the gradient poorly."]}, "run_times": {"this_property": ["r²SCAN+rVV10 single point with electric field gradients (11 atoms, 96 k-points): 15 s on 16 vCPUs (Intel Xeon).", "r²SCAN+rVV10 single point (11 atoms, 96 k-points): 14 s on 16 vCPUs (Intel Xeon).", "Together these used 7.7 vCPU-minutes."]}}